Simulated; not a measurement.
{"formula": "LaFeCoGe2", "space_group": "I-4m2", "property": "altermagnetism and spin splitting", "method": {"name": "r²SCAN", "program": "dft", "known_error": "Its classing of a given order agreed with a second analysis for all 137 antiferromagnets in our tests, so it is as sure as the calculated order and structure."}, "notes": ["The remaining notes are on the crystal's structure and ground state.", "r²SCAN puts the magnetic metals Cr, Fe and Co too low in energy beside many of their compounds, so one that has been made can seem unstable, most of all where that element is among its competing phases.", "r²SCAN can give a metal moments that are too large, or that the real one lacks, and can choose the wrong order."], "caution": "The crystal's structure or ground state is in some doubt; see the notes after the results.", "values": {"is_altermagnet": false, "largest_spin_moment_within_a_sphere_μB": 2.6}, "structure": {"cell": {"a": 4.151, "c": 10.388}, "sites": [["La", "2a", 0, 0, 0], ["Fe", "2c", 0, 0.5, 0.25], ["Co", "2d", 0, 0.5, 0.75], ["Ge", "4e", 0, 0, 0.3682]], "relaxed_in": "r²SCAN", "starting_structure": "a calculated one from the Alexandria database"}, "ground_state": {"method": "r²SCAN", "program": "dft", "energy_above_hull_meV_per_atom": 79, "magnetic_order": "antiferromagnetic"}, "notes_on_the_results": {"notes": ["In the calculated order, spins are opposed in half of the Co–Fe pairs at 2.94 Å and in all of the Co–Co pairs at 4.15 Å. The real crystal's pattern can be another.", "It isn't an altermagnet, since a translation takes one spin's atoms to the other's, which makes the two spins' bands the same at every k-point. None of the orders that were searched is one.", "The remaining notes are on the crystal's structure and ground state.", "In its magnetic order, a distortion strains the crystal by up to 0.8%, which is averaged out in the structure that is given."]}}